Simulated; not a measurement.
{"formula": "Cu3ScSe3", "space_group": "R-3", "property": "electric field gradients and quadrupole couplings", "method": {"name": "r²SCAN", "program": "dft", "known_error": "In our tests on 74 crystals, 83 quadrupole couplings of various elements lay typically 10% from the measured ones, and within 25% four times in five, though small ones can be far off."}, "notes": ["The gradients are for atoms at rest. Vzz is the tensor's principal value of largest size. A coupling is the size of eQVzz/h, for the isotope's tabulated quadrupole moment Q (Stone, IAEA, INDC(NDS)-0833, 2021).", "The remaining notes are on the crystal's structure and ground state.", "r²SCAN puts Cu's and Ag's filled d levels too high, so such a compound's gap is typically 0.6 to 1.1 eV too narrow, and can close."], "structure": {"cell": {"a": 6.813, "c": 19.297}, "sites": [["Cu", "18f", -0.0006, 0.3474, 0.1278], ["Sc", "6c", 0, 0, 0.3333], ["Se", "18f", 0.0011, 0.3297, 0.9221]], "relaxed_in": "r²SCAN", "starting_structure": "a calculated one from the Materials Project"}, "values": {"sites": {"Cu": {"Vzz_1e21_V_per_m2": -1.11, "asymmetry": 0.42, "Vzz_axis": "towards a neighbouring Se", "isotope": "63Cu", "quadrupole_coupling_size_MHz": 5.92, "highest_NQR_line_MHz": 3.04}, "Sc": {"Vzz_1e21_V_per_m2": 0.59, "asymmetry": 0.0, "isotope": "45Sc", "quadrupole_coupling_size_MHz": 3.12, "highest_NQR_line_MHz": 0.669}, "Se": {"Vzz_1e21_V_per_m2": 3.25, "asymmetry": 0.46}}}, "ground_state": {"method": "r²SCAN", "program": "dft", "energy_above_hull_meV_per_atom": 24, "magnetic_order": "none"}, "notes_on_the_results": {"notes": ["By Löwdin's projections, Cu's d orbitals hold 9.82 electrons, and dxy + dx²−y² − (dxz + dyz)/2 − dz² is +0.02, with z along the axis of Vzz. These counts move charge from anions to cations, so they compare only between sites with like neighbours, and to about 0.03 electron. A positive imbalance makes Vzz more positive, but uneven p orbitals, which aren't counted, often outweigh it."]}, "run_times": {"this_property": ["r²SCAN single point with electric field gradients (14 atoms, 196 k-points): 24 s on 4 vCPUs (AMD EPYC).", "r²SCAN single point (14 atoms, 196 k-points): 43 s on 4 vCPUs (AMD EPYC).", "Together these used 4.5 vCPU-minutes."]}}